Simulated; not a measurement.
{"property": "migration barrier, by several methods", "host": "WSe2", "host_structure": "bulk 2H", "defect": "interstitial Cu", "charge": 1, "unpaired_electrons": 0, "definition": "The highest point of the lowest path that was found on which the guest can travel without end in at least one direction, counted from the defect's lowest form (a form is a relaxed local minimum), at a fixed charge and spin. As for diffusion in equilibrium, the path needn't pass through that form, though a guest that starts there has to get out of it first. The guest may take a host atom's site while that atom stays beside it (within 3.3 Å for the lowest form, unless the path has a lower one, and about 4.7 Å on the way, or 0.3 Å more in the larger cell). It leaves out the energy to form the defect, and any trapping at others. That path is r²SCAN's, for travel within the (0 0 1) plane. A rough first look in r²SCAN tried the charges +2, +1 and 0, and set aside +2, for which it had no lowest form that held its carriers. This one was taken as the lowest of the rest over part of the gap. It needn't be the stable one at a given Fermi level.", "in_every_method": "The structures are r²SCAN's, in fixed supercells on the host's measured lattice (Schutte et al., 1987, doi:10.1016/0022-4596(87)90057-0), and the other methods' values are at those. A method shares the doubts of those that it builds on. There is no zero-point, thermal or spin–orbit term, and the two functionals have no added dispersion term. The values are for supercells with no spin polarisation, and a state with opposite moments on two parts of the defect can be lower. A charged cell has a uniform background, and no correction, which would nearly cancel in a barrier.", "check_against_measurements": "Only the two functionals were set against measurements of anything like this defect. The search can miss a lower form or path, which no later method would mend, and a measured barrier can include trapping or be along a harder direction.", "methods": [{"method": "r²SCAN", "program": "dft", "how": "Plane-wave PAW DFT, on the host's measured lattice (Schutte et al., 1987, doi:10.1016/0022-4596(87)90057-0), with the supercell fixed and all atoms free, but for one far atom in each layer, whose two coordinates along the layer were fixed to keep the layers in register. Forms were relaxed from many starts and joined by climbing-image elastic bands, in r²SCAN at 420 eV, in 72 sites with one mean-value k-point. The search then went on from its low forms and hops in 192 sites with one mean-value k-point. In all it took 66 relaxations and 18 bands in r²SCAN. r²SCAN's barrier is from single points on the deciding structures, at 520 eV with 2×2×2 k-points. Those runs were made earlier, and aren't among the times below.", "known_error": "It missed 10 loosely measured barriers of interstitials, most in nitrides, by 0.43 eV on average (at worst 1.15 too low).", "barrier_eV": 0.52}, {"method": "HSE06", "program": "dft", "how": "r²SCAN's value, plus the change from r²SCAN to HSE06 in self-consistent single points, in 72 sites at 520 eV with one mean-value k-point.", "known_error": "With its own structures it did about as well as r²SCAN on those.", "barrier_eV": 0.43}, {"method": "RPA+ on r²SCAN's orbitals", "program": "dft", "how": "r²SCAN's value, plus the change from r²SCAN to exact exchange with random-phase correlation and a local short-range correction, evaluated once on r²SCAN's orbitals. That is for the whole cell of 72 sites at 500 eV, without the cores' correlation, at the one k-point (½, ½, 0).", "known_error": "It wasn't checked on this sort of defect, and was no nearer than r²SCAN to other guests' measured barriers. Another k-point moved its change by up to 0.24 eV in a test with a small gap, and by 0.03 or less in four others.", "barrier_eV": 0.41, "each_run_with_its_scf": ["62.3 minutes on 32 vCPUs, with 40 GiB", "63.1 minutes on 32 vCPUs, with 39 GiB"]}, {"method": "RPA+ on HSE06's orbitals", "program": "dft", "how": "HSE06's value, plus the change from HSE06 to exact exchange with random-phase correlation and a local short-range correction, evaluated once on HSE06's orbitals. That is for the whole cell of 72 sites at 500 eV, without the cores' correlation, at the one k-point (½, ½, 0).", "known_error": "It wasn't checked on this sort of defect, and was no nearer than r²SCAN to other guests' measured barriers. Other k-points moved its change by up to 0.05 eV in five hops in Si and Ge.", "barrier_eV": 0.4, "each_run_with_its_scf": ["93.4 minutes on 60 vCPUs, with 51 GiB", "109.1 minutes on 60 vCPUs, with 51 GiB"]}, {"method": "CCSD(T) embedded in RPA+", "program": "dft", "how": "The value in RPA+ on HSE06's orbitals, plus the change when coupled cluster with singles, doubles and perturbative triples replaces it for 90 electrons on and around 1 Cu and 4 Se, in the same cell and at the same k-point. It keeps about 8 to 11 virtual natural orbitals for each occupied one, with an MP2 correction for more. The rest of the crystal stays in RPA+.", "known_error": "It wasn't checked on this sort of defect, and was no nearer than r²SCAN to other guests' measured barriers. A larger region or more virtual orbitals moved it by up to 0.03 eV in five simple closed-shell hops.", "barrier_eV": 0.51, "each_run_with_its_scf_and_rpa": ["116.7 minutes on 60 vCPUs, with 68 GiB", "292.2 minutes on 60 vCPUs, with 68 GiB"]}], "warnings_in_those_runs": {"correlation_precision": "With these settings, the correlated method runs partly below double precision."}, "structures": {"about": "r²SCAN's places in the smaller cell, in Å, of the atoms near the change, at the minimum and then at the saddle, where like atoms are paired by nearness. The saddle needn't lie beside the minimum, so the arrows needn't show a single hop, and an atom's periodic image may be nearer to the guest than the place that is shown. A star marks CCSD(T)'s region.", "unit_cell_ang": [[3.282, 0.0, 0.0], [-1.641, 2.842, 0.0], [0.0, 0.0, 12.96]], "supercell_ang": [[0.0, 11.369, 0.0], [-9.846, 5.685, 0.0], [0.0, 0.0, 12.96]], "atoms": ["Cu* 0.00 0.00 0.00 → 0.00 0.99 -0.34", "Se* 0.00 0.00 -2.23 → 0.00 -0.04 -2.30", "Se* 1.76 1.01 1.10 → 1.74 1.01 1.14", "Se* -1.76 1.01 1.11 → -1.74 1.01 1.14", "Se* -0.01 -2.03 1.10 → 0.00 -1.87 1.07", "W 0.00 0.00 2.73 → 0.00 0.02 2.75", "Se 1.64 2.84 -2.09 → 1.63 2.81 -2.15", "Se -1.64 2.84 -2.09 → -1.63 2.81 -2.15", "Se 0.00 3.80 1.11 → 0.00 3.80 1.09"]}, "run_times": ["r²SCAN single point, in the DFT code, 2 runs (73 atoms): 19 to 20 s each on 16 vCPUs (AMD EPYC).", "HSE06 single point, in the DFT code, 2 runs (73 atoms): 118 to 131 s each on 16 vCPUs (AMD EPYC).", "RPA+ single point on r²SCAN's orbitals, in the DFT code, 2 runs (73 atoms): 3,738 to 3,785 s each on 32 vCPUs (AMD EPYC).", "RPA+ single point on HSE06's orbitals, in the DFT code, 2 runs (73 atoms): 5,605 to 6,549 s each on 60 vCPUs (Intel Xeon).", "CCSD(T) within RPA+ single point on HSE06's orbitals, in the DFT code, 2 runs (73 atoms): 7,003 to 17,535 s each on 60 vCPUs (AMD EPYC, Intel Xeon)."]}